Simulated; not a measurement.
{"material": "amorphous SiO₂/largely crystalline HfO₂ with an oxide layer of 50% Ge and 50% Tl", "family": "dipole layers between amorphous silica and largely crystalline hafnia", "design": {"dopant": "Tl", "codopant": "Ge", "share": 50}, "added_cations_1e14_per_cm2": {"Ge": 3.63, "Tl": 3.63}, "method": "Learned potentials made this structure. NEP89 quenched the two films, and PET-MAD relaxed them, and then, with every mass set to 25 u, melted the middle of the stack at 5000 K, held it at 3200 K for 4.5 ps, cooled it to 1400 K in 9 ps and then to 100 K, and relaxed it. r²SCAN at 500 eV (PAW, Γ point, dipole correction) then relaxed it for up to 12 steps, towards 0.12 eV/Å. Atoms tagged 0 stayed where the potentials put them, and those tagged 2 moved as one body. The undoped stacks' and crystalline oxides' values were calculated beforehand in the DFT code, with the same PAW files. A threshold shift is the vacuum step of a blank, which is the same stack with a layer of HfO₂, less this stack's.", "check_against_measurements": "This method missed its check: for six elements, differences between mean shifts were 0.32 V off, where 0.25 was allowed and predicting no change gives 0.44. That supports a large change's direction, and not its size. The other quantities are unchecked. No measured shift was compared for Ge. No measured shift was compared for Tl.", "limits": "There is no silicon channel, gate metal or fixed charge, and the layer was put at the interface by hand. The potentials have no explicit long-range electrostatics. PET-MAD's energies favour large dipoles more than r²SCAN's do, so it probably exaggerates differences between layers. The slab's free faces can set its gap. The melt's height is fixed by an assumed volume for each oxide, which the added thickness mostly repeats.", "note": "This is one small glass. Its step scatters from glass to glass by 0.6 to 1.2 V, depending on the layer, so only the mean of many is a prediction. A state's shares are as the DFT code divides it among the atoms, and another division would give other shares.", "zero_of_the_shifts": "The blank only adds HfO₂ to HfO₂, which should shift nothing, yet its vacuum step lies 0.26 ± 0.05 V from that of the stack with no layer, for an unknown cause. So the zero of these shifts is unsure by about that much, and those from the blank were mostly more negative than the measured ones.", "threshold_shift_of_all_cells_V": {"mean": -0.809, "standard_error": 0.084, "cells": 128, "mean_from_the_stack_with_no_layer": -0.544}, "r2SCAN": {"vacuum_step_hafnia_less_silica_eV": 1.546, "slab_gap_eV": 2.87, "highest_filled_state_shares": {"O": 0.95, "Si": 0.0, "Hf": 0.04, "Ge": 0.0, "Tl": 0.01}, "lowest_empty_state_shares": {"O": 0.54, "Si": 0.1, "Hf": 0.0, "Ge": 0.0, "Tl": 0.36}, "threshold_shift_V": -2.911, "largest_force_left_eV_per_angstrom": 0.234, "dopants": {"Ge": {"effective_coordination_number": 4.09, "oxygen_bond_angstrom": 1.774, "share_of_its_oxygens_on_Si": 0.18, "share_of_its_oxygens_on_Hf": 0.76}, "Tl": {"effective_coordination_number": 5.6, "oxygen_bond_angstrom": 2.802, "share_of_its_oxygens_on_Si": 0.56, "share_of_its_oxygens_on_Hf": 0.44}}, "Si_O_Si_bridges": 44, "oxygens_on_one_Si": 8, "O_O_bonds": 0}, "structure_from_the_learned_potentials": {"cell_angstrom": [10.5, 10.5, 29.0], "elements": "O O O O O Si Si O Si Si Si Si O O O O O O Si O O O Si O Si Si O Si Si O O O O O O Si O O O O Si O O O O Si Si Si O O O Si Si Si O O O O O O O Si O O O Si O O Si Si O O Hf O O O Hf Hf O O O O Hf O O Hf O O Hf O Hf O O O Hf O O O O O Hf Hf O O O O O O O Hf O O O O O O O Hf Hf Hf Hf O O O O O Hf O O Hf Hf O O Hf Hf O O Hf Hf O Hf Hf O O Ge Tl O O Tl Ge O O O Ge O Tl Ge O O Tl O O", "tags": "000111011101001011000011101100111010001100010100101011000010011110001111122112112121112111222211122221122222211211121122211122222212112112111221111111111111111111", "positions_angstrom": [[0.65, 7.372, 8.582], [7.923, 1.244, 8.81], [8.606, 9.774, 5.797], [8.642, 4.975, 12.444], [5.949, 4.482, 12.262], [7.408, 7.318, 9.857], [7.054, 9.508, 6.24], [6.202, 8.403, 10.091], [8.164, 2.852, 9.18], [5.676, 6.755, 14.605], [3.577, 5.791, 7.172], [5.639, 3.359, 11.126], [9.646, 9.429, 8.105], [1.666, 3.479, 5.245], [8.9, 7.884, 10.071], [0.365, 2.667, 7.343], [2.115, 6.708, 13.634], [4.337, 3.686, 10.186], [6.63, 6.561, 6.975], [2.725, 1.775, 6.867], [2.504, 6.864, 6.573], [7.392, 6.573, 8.42], [9.277, 3.609, 12.987], [1.674, 3.728, 10.114], [7.152, 5.551, 12.39], [6.426, 0.661, 8.548], [5.544, 0.344, 9.856], [0.38, 3.052, 10.813], [10.016, 9.482, 6.537], [9.395, 3.806, 5.473], [9.552, 3.253, 9.905], [7.07, 6.274, 10.975], [7.373, 10.127, 11.732], [0.58, 0.2, 6.354], [8.49, 2.353, 12.312], [1.262, 1.297, 7.357], [8.175, 3.65, 7.786], [7.003, 2.709, 5.546], [6.877, 3.274, 10.067], [0.505, 1.45, 11.009], [0.353, 3.848, 6.197], [1.536, 0.612, 8.785], [5.041, 6.431, 7.264], [3.105, 8.108, 16.081], [3.737, 4.37, 6.426], [3.276, 9.482, 12.204], [5.783, 1.675, 5.856], [3.136, 2.977, 5.861], [0.262, 3.618, 12.326], [4.432, 2.27, 5.128], [4.652, 7.124, 13.315], [7.929, 3.869, 6.199], [3.019, 4.636, 10.078], [1.285, 0.245, 10.344], [6.676, 9.743, 7.813], [6.801, 7.912, 6.07], [5.627, 1.62, 7.49], [6.175, 0.134, 5.414], [7.168, 2.872, 16.592], [0.434, 5.36, 6.813], [0.163, 8.031, 6.12], [10.169, 8.477, 9.296], [0.505, 9.33, 10.378], [7.027, 6.453, 13.703], [2.682, 0.048, 11.124], [0.928, 6.899, 7.026], [2.892, 5.455, 8.604], [7.207, 5.324, 6.088], [6.006, 9.742, 10.988], [3.281, 6.744, 12.513], [3.144, 5.546, 11.418], [3.08, 8.029, 11.485], [10.204, 2.403, 18.432], [1.46, 0.094, 21.859], [10.204, 8.2, 23.869], [6.644, 6.589, 20.228], [6.69, 7.871, 17.847], [3.207, 1.511, 22.342], [10.251, 1.333, 20.196], [4.93, 9.127, 17.949], [6.708, 0.141, 23.814], [3.269, 3.049, 16.928], [10.205, 6.76, 22.345], [5.007, 5.404, 15.156], [4.888, 1.529, 18.432], [8.297, 5.393, 19.73], [4.956, 7.874, 22.055], [8.381, 1.172, 18.313], [3.312, 7.818, 18.071], [3.251, 1.25, 20.249], [4.956, 9.347, 23.444], [8.467, 5.346, 21.859], [3.206, 0.142, 23.815], [8.453, 7.872, 22.057], [1.51, 0.061, 19.732], [5.033, 6.588, 18.063], [10.068, 2.011, 16.449], [6.702, 8.2, 23.872], [4.956, 2.625, 22.052], [6.708, 5.39, 23.814], [4.957, 4.097, 23.442], [1.521, 5.568, 19.532], [10.212, 9.256, 19.95], [10.209, 5.391, 23.819], [3.207, 5.392, 23.817], [3.207, 8.202, 23.87], [8.468, 0.094, 21.859], [1.459, 5.344, 21.86], [10.209, 0.14, 23.817], [8.391, 10.327, 19.744], [0.661, 4.14, 18.546], [8.457, 2.623, 22.057], [3.293, 6.58, 20.15], [1.054, 7.318, 18.335], [6.757, 9.203, 19.555], [1.456, 7.872, 22.058], [7.968, 6.315, 17.98], [7.118, 1.182, 12.909], [3.205, 6.762, 22.344], [6.704, 6.761, 22.345], [1.457, 9.347, 23.444], [6.659, 4.019, 20.172], [1.721, 1.682, 18.428], [0.949, 9.928, 17.812], [4.961, 0.098, 21.859], [10.208, 2.95, 23.866], [8.457, 9.346, 23.444], [6.705, 2.951, 23.868], [1.459, 2.623, 22.055], [1.459, 4.096, 23.444], [6.824, 2.628, 18.64], [3.209, 2.95, 23.868], [5.463, 4.121, 18.076], [5.051, 5.269, 19.773], [6.706, 1.513, 22.343], [10.145, 6.202, 20.219], [7.82, 0.972, 14.718], [8.46, 4.096, 23.444], [4.951, 10.349, 19.624], [6.708, 1.182, 20.233], [4.146, 4.8, 16.813], [10.208, 1.509, 22.342], [4.958, 5.347, 21.858], [8.668, 3.665, 18.779], [10.385, 8.616, 18.264], [8.763, 8.728, 14.41], [5.545, 2.039, 12.058], [4.892, 9.75, 12.166], [1.93, 1.013, 15.802], [8.503, 2.269, 15.732], [2.572, 9.463, 13.639], [2.693, 5.8, 17.664], [9.109, 3.522, 14.566], [3.322, 2.475, 18.682], [0.374, 8.219, 15.31], [10.043, 5.655, 16.38], [1.983, 8.11, 14.774], [3.078, 9.273, 19.601], [3.3, 3.968, 19.66], [3.601, 8.724, 8.812], [8.698, 8.87, 17.827], [6.243, 7.739, 15.763]]}, "structure_after_r2SCAN": {"cell_angstrom": [10.5, 10.5, 29.0], "elements": "O O O O O Si Si O Si Si Si Si O O O O O O Si O O O Si O Si Si O Si Si O O O O O O Si O O O O Si O O O O Si Si Si O O O Si Si Si O O O O O O O Si O O O Si O O Si Si O O Hf O O O Hf Hf O O O O Hf O O Hf O O Hf O Hf O O O Hf O O O O O Hf Hf O O O O O O O Hf O O O O O O O Hf Hf Hf Hf O O O O O Hf O O Hf Hf O O Hf Hf O O Hf Hf O Hf Hf O O Ge Tl O O Tl Ge O O O Ge O Tl Ge O O Tl O O", "tags": "000111011101001011000011101100111010001100010100101011000010011110001111122112112121112111222211122221122222211211121122211122222212112112111221111111111111111111", "positions_angstrom": [[0.65, 7.372, 8.582], [7.923, 1.244, 8.81], [8.606, 9.774, 5.797], [8.427, 4.829, 12.356], [5.75, 4.535, 12.08], [7.391, 7.304, 9.877], [7.054, 9.508, 6.24], [6.142, 8.369, 9.949], [8.118, 2.853, 9.187], [5.37, 6.505, 14.678], [3.577, 5.791, 7.172], [5.516, 3.341, 11.032], [9.646, 9.429, 8.105], [1.666, 3.479, 5.245], [8.89, 7.868, 10.04], [0.365, 2.667, 7.343], [1.91, 6.775, 13.452], [4.208, 3.625, 10.09], [6.63, 6.561, 6.975], [2.725, 1.775, 6.867], [2.504, 6.864, 6.573], [7.392, 6.573, 8.42], [9.043, 3.489, 12.979], [1.549, 3.779, 10.16], [6.983, 5.511, 12.441], [6.426, 0.661, 8.548], [5.517, 0.318, 9.819], [0.29, 3.05, 10.88], [10.016, 9.482, 6.537], [9.395, 3.806, 5.473], [9.486, 3.24, 9.932], [7.043, 6.473, 11.158], [7.386, 10.037, 11.601], [0.58, 0.2, 6.354], [8.361, 2.2, 12.25], [1.262, 1.297, 7.357], [8.175, 3.65, 7.786], [7.003, 2.709, 5.546], [6.774, 3.267, 9.981], [0.501, 1.452, 11.012], [0.353, 3.848, 6.197], [1.536, 0.612, 8.785], [5.041, 6.431, 7.264], [2.489, 7.955, 16.049], [3.737, 4.37, 6.426], [3.313, 9.491, 12.175], [5.783, 1.675, 5.856], [3.136, 2.977, 5.861], [0.076, 3.542, 12.406], [4.432, 2.27, 5.128], [4.523, 7.041, 13.311], [7.929, 3.869, 6.199], [2.93, 4.623, 10.068], [1.291, 0.254, 10.352], [6.676, 9.743, 7.813], [6.801, 7.912, 6.07], [5.627, 1.62, 7.49], [6.175, 0.134, 5.414], [6.651, 2.783, 16.525], [0.434, 5.36, 6.813], [0.163, 8.031, 6.12], [10.166, 8.479, 9.306], [0.515, 9.334, 10.369], [6.794, 6.161, 13.882], [2.708, 0.054, 11.088], [0.928, 6.899, 7.026], [2.892, 5.455, 8.604], [7.207, 5.324, 6.088], [6.006, 9.67, 10.898], [3.176, 6.75, 12.464], [3.074, 5.556, 11.365], [3.117, 8.051, 11.418], [9.622, 2.145, 18.369], [0.863, -0.126, 21.786], [9.607, 7.98, 23.796], [6.048, 6.381, 20.055], [6.121, 7.515, 18.059], [2.61, 1.291, 22.269], [9.64, 1.092, 20.12], [4.388, 8.804, 17.982], [6.111, -0.079, 23.741], [2.688, 2.836, 16.828], [9.608, 6.54, 22.272], [4.516, 5.198, 15.068], [4.291, 1.259, 18.341], [7.74, 5.114, 19.665], [4.358, 7.654, 21.982], [7.791, 0.914, 18.19], [2.737, 7.56, 18.019], [2.659, 1.024, 20.171], [4.359, 9.127, 23.371], [7.87, 5.126, 21.787], [2.609, -0.078, 23.742], [7.856, 7.652, 21.985], [0.924, -0.154, 19.69], [4.412, 6.26, 17.986], [9.527, 1.832, 16.369], [6.105, 7.98, 23.799], [4.359, 2.405, 21.979], [6.111, 5.17, 23.741], [4.359, 3.877, 23.37], [0.944, 5.302, 19.476], [9.634, 9.006, 20.065], [9.612, 5.171, 23.746], [2.609, 5.172, 23.744], [2.61, 7.982, 23.797], [7.87, -0.126, 21.787], [0.862, 5.124, 21.787], [9.611, -0.08, 23.744], [7.8, 10.12, 19.693], [0.038, 3.929, 18.429], [7.86, 2.403, 21.984], [2.7, 6.344, 20.058], [0.497, 7.09, 18.307], [6.162, 8.988, 19.621], [0.859, 7.652, 21.986], [7.474, 5.994, 17.914], [6.927, 1.064, 12.787], [2.608, 6.542, 22.271], [6.107, 6.541, 22.272], [0.86, 9.127, 23.372], [6.057, 3.789, 20.097], [1.134, 1.447, 18.345], [0.182, 9.718, 17.826], [4.364, -0.122, 21.786], [9.611, 2.73, 23.794], [7.86, 9.126, 23.371], [6.108, 2.731, 23.795], [0.862, 2.403, 21.982], [0.862, 3.876, 23.371], [6.235, 2.4, 18.563], [2.612, 2.73, 23.796], [4.817, 3.818, 18.018], [4.427, 4.982, 19.706], [6.108, 1.293, 22.271], [9.567, 5.972, 20.134], [7.367, 0.881, 14.642], [7.863, 3.876, 23.371], [4.355, 10.112, 19.58], [6.128, 0.972, 20.141], [3.582, 4.586, 16.71], [9.611, 1.289, 22.27], [4.36, 5.127, 21.785], [8.095, 3.356, 18.804], [9.785, 8.333, 18.433], [8.265, 8.729, 15.093], [5.417, 2.033, 11.957], [4.938, 9.739, 12.116], [1.268, 0.761, 15.752], [7.986, 2.193, 15.672], [2.681, 9.476, 13.621], [2.077, 5.551, 17.536], [8.677, 3.432, 14.527], [2.742, 2.238, 18.561], [0.074, 8.699, 14.588], [9.746, 5.44, 16.41], [1.676, 8.195, 14.553], [2.454, 9.054, 19.488], [2.671, 3.726, 19.571], [3.537, 8.68, 8.872], [8.097, 8.564, 17.963], [5.79, 7.454, 15.893]]}, "run_times": ["melt and quench of 2 cells with the learned potential PET-MAD, 64 runs (162 atoms): 2,270 to 5,699 s each on 4 vCPUs (AMD EPYC, Intel Xeon).", "r²SCAN relaxation, 128 runs (162 atoms): 89 to 699 s each on 16 vCPUs (AMD EPYC, Intel Xeon).", "HSE06 single point, 4 runs (162 atoms): 408 to 1,136 s each on 16 vCPUs (AMD EPYC, Intel Xeon)."]}